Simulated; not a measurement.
{"formula": "Ho2Ni3B6", "space_group": "Cmmm", "property": "plasma frequency and Fermi velocity", "method": {"name": "r²SCAN", "program": "Our DFT code and BoltzTraP2 26.3.1", "known_error": "In our tests on 28 metals, its plasma frequencies missed the measured ones by 13% in the median and were mostly too high, most of all in the magnets Fe and FeSn, at 1.7 and 2.6 times the measured."}, "notes": ["BoltzTraP2 interpolated the bands from 765 irreducible k-points. The sums over the Fermi surface are at 300 K, without spin–orbit coupling. The plasma frequency is Drude's, unscreened. All electrons are taken to have one mean free path λ, which isn't calculated. Correlations that make electrons heavier are left out.", "These are the figures of the magnetic order that is given, and can change much with that order.", "The remaining notes are on the crystal's structure and ground state.", "Ho is calculated as trivalent, with its 4f electrons held in the core, so their moment and levels are left out. Its PAW file is pslibrary's, regenerated with an added f projector that was set by agreement with VASP."], "caution": "The crystal's structure or ground state is in some doubt; see the notes after the results.", "structure": {"cell": {"a": 7.673, "b": 8.605, "c": 3.444}, "sites": [["Ho", "4i", 0, 0.2248, 0], ["Ni", "2c", 0.5, 0, 0.5], ["Ni", "4g", 0.2735, 0, 0], ["B", "4h", 0.113, 0, 0.5], ["B", "8q", 0.2341, 0.3507, 0.5]], "relaxed_in": "r²SCAN", "starting_structure": "a calculated one from the Materials Project"}, "values": {"plasma_frequency_eV": 3.33, "rms_fermi_velocity_1e5_m_per_s": 3.75, "resistivity_times_mean_free_path_1e-16_ohm_m2": 18.4, "lowest_plasma_frequency_eV": 2.76, "highest_plasma_frequency_eV": 3.63, "resistivity_times_mean_free_path_along_best_axis_1e-16_ohm_m2": 15.8, "resistivity_times_mean_free_path_along_worst_axis_1e-16_ohm_m2": 24.5, "spin_polarisation_of_current_percent": 8}, "ground_state": {"method": "r²SCAN", "program": "our DFT code", "energy_above_hull_meV_per_atom": 0, "magnetic_order_without_4f_moments": "ferromagnetic"}, "notes_on_the_results": {"notes": ["The plasma frequency is 3.63 eV along c, 3.53 along b and 2.76 along a, with a root mean square of 3.33.", "The resistivity times λ is 15.8 × 10⁻¹⁶ Ω m² along b, 17.0 along c and 24.5 along a, with a harmonic mean of 18.4.", "The mean plasma frequency is 2.45 eV for the majority spin and 2.26 eV for the minority spin, which add in squares. In these sums the two spins have 0.19 and 0.12 states per eV and atom, with root-mean-square velocities of 3.56 and 4.03 × 10⁵ m/s. With one relaxation time, the current's spin polarisation is 8%, in favour of the majority spin.", "The remaining notes are on the crystal's structure and ground state.", "DFT often gives a metal weak moments, outside its 4f shells, that the real one lacks, so this one's may not be real."]}, "run_times": {"this_property": ["Our DFT code, r²SCAN single point with band energies, 5 runs (11 atoms, 768 k-points, spin-polarised): from 16 s (bands at 118 k-points) to 34 s (bands at 320 k-points) on 16 vCPUs (AMD EPYC), summing to 2.2 min.", "BoltzTraP2, band interpolation and Boltzmann transport, 3 runs (11 atoms, 10 bands): from 6 s (118 irreducible k-points) to 10 s (765 irreducible k-points) on 4 vCPUs (AMD EPYC), summing to 22 s.", "Together these used 37 vCPU-minutes."]}}